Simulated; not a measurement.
{"case": "Sb in place of Si at the interface of CoSi₂(001) on Si(001), sevenfold", "method": "The results below are calculated by density functional theory, and not measured. Each follows the name of its functional. The learned potential PET-MAD relaxed 164 starting structures. From its lowest and displacements of the best, r²SCAN in our DFT code (PAW, 500 eV, Gaussian smearing of 0.1 eV) relaxed 17 to 0.02 eV/Å on a shifted 3×3 k-mesh, and gave the listed sites' values on 6×6. The slab has a dipole correction. Its two ends are held, at the distance that PET-MAD's relaxation or else the clean cell gave, unless r²SCAN's stress across it was over 0.3 GPa and so reset that. HSE06, also in our DFT code, ran on the whole cell at r²SCAN's structures. Its value is its difference from r²SCAN on 4×4, added to r²SCAN's. Taking that on 3×3 instead moves the energies and shifts that are given by up to 0.06 eV. For 3 of HSE06's sites our DFT code warned that a state with a gap or unpaired electrons might lie lower, which wasn't pursued. Band edges are the bulk crystal's in the same functional, placed in the cell by the potential at its atoms. For the lower density, only each region's lowest site, and any undistorted rival of a distorted one, were relaxed again by r²SCAN in a wider cell, with spin where they had it and values on 3×3. The meshes leave a change of under about 0.03 eV between the densities unresolved. A site has spin only where a moment is given. Nothing has spin–orbit coupling.", "check_against_measurements": "This method failed its check against measurements: r²SCAN missed 14 segregation and partition energies at silicides and germanides by 0.46 eV (root mean square), against 0.28 eV for guessing zero, though nearly all of those rest on one study each and about half weren't at equilibrium. Its shifts at the lowest site missed 22 measured changes in the effective barrier, mostly at unknown densities of dopant, by 0.26 eV, against 0.29 eV for guessing no change, and had the right sign for only 11 of the 15 that were 0.1 eV or more. No measurement tested the segregation energy from the semiconductor's interior, which site is lowest, the barriers themselves, or any value in HSE06 or at the lower density.", "numerical_checks": "In 24 cases at contacts, r²SCAN single points in VASP came within 0.08 eV of our DFT code's for one segregation energy each and any shift, and a finer k-mesh moved those by up to 0.04 eV. A longer search found no lower site for that energy but for a form of Se in Si that only a dense sheet can take. A slab thinner by a fifth moved four dopants' energies at one contact by up to 0.07 eV from the semiconductor's interior and 0.13 eV from the metal's.", "limits": "This is one ordered interface at 0 K, with one dopant atom in each cell. It has no steps, dislocations, vacancies, clusters or second phases, which can dominate a real sample, and nothing tests whether so much of the dopant would dissolve.", "interface": "Calculated figures here are r²SCAN's, unless another method is named. CoSi₂ (fluorite type, space group Fm-3m, with a = 5.32 Å before straining) is laid with its (001) face on Si(001), and its [1 0 0] direction along the semiconductor's [1 0 0]. The semiconductor has r²SCAN's own lattice, and the contact is strained to fit it, by +2.4% both along that direction and across it. That leaves it under a mean tension of 3.8 GPa, which a relaxed film lacks. That stress lowers a dopant's energy inside the contact by about 0.12 eV for each 5 Å³ that it adds, and does the opposite for one that shrinks the crystal. The Si ends in a plane of 4 Si, with 2 bonds between those atoms. The next plane has 4 Co, and the one over it 8 Si. The bonds from the semiconductor to the contact, up to 1.2 times the sum of the covalent radii, are 12 Si–Co of 2.31 to 2.33 Å and 4 Si–Si of 2.48 Å. Each Co atom at the interface has seven Si neighbours. The slab has 30 Å of the semiconductor under 14 Å of the contact. The contact's far face is held on the strained crystal's sites, and is bare. Hydrogen closes every bond of the semiconductor's far face. The learned potential PET-MAD searched over where each crystal ends and how the two lie, with single atoms of Co and Si added or removed, and r²SCAN relaxed 10 of its lowest structures. This one was picked for its whole plane of sevenfold Co, and lay about 0.1 J/m² over the lowest. Short anneals with that potential then found no lower arrangement of the same atoms. The search may have missed a lower structure, and kept only abrupt ones, so any mixing or further reaction of the two crystals is left out. The structure wasn't compared with a measured one.", "definitions": "The segregation energy is that of the cell with Sb on the lowest site found at the interface, less that with it on the lowest found in one side's interior, both in place of Si. It is negative where the dopant prefers the interface, which reaches from about 3.8 Å under the boundary to 3.8 Å over it. The boundary is the height at which Si, below, meets CoSi₂. The energies in sites count from that lowest site at the interface. Every cell is neutral and has one dopant, so in an interior too the dopants form a sheet. Its carriers can pass to the other side, 1 to 2 nm away, so that reference isn't a bulk crystal's at a set Fermi level. The shift is the doped cell's barrier for electrons less the clean cell's, from the electrostatic potential at the deep atoms of each side, so that it includes any band bending in the first 1 to 2 nm. The barrier for holes changes by as much the other way. A barrier lies between the Fermi level and a band edge of bulk Si, and is negative where the Fermi level is in that band. Sb was also tried in place of Co or as an interstitial, with DFT only where the potential put that near the lowest. Sites that replace different atoms are compared at the chemical potentials that the crystals Si and CoSi₂ set.", "warnings": ["In r²SCAN the fit leaves CoSi₂ under a mean tension of 3.8 GPa, which can move a misfitting dopant's energy there by tenths of an eV from a relaxed film's.", "Some of these results are doubtful; see the notes after them."], "dopant_density_in_1e14_per_cm2": 1.69, "segregation_energy_eV": {"from the interior of Si": {"r2SCAN": -0.64, "HSE06": -0.9}, "from the interior of CoSi₂": {"r2SCAN": -1.03, "HSE06": -1.04}}, "electron_barrier_shift_eV": {"r2SCAN": -0.05, "HSE06": -0.04}, "lowest_site_at_the_interface": {"relaxed_in": "r2SCAN", "place": "the second atomic layer of CoSi₂", "sort": "in place of Si", "height_over_the_boundary_A": 1.4, "neighbours": "4 Co at 2.49 to 2.51 Å", "replaces_atom": 103}, "partition_energy_eV": {"inside CoSi₂ less inside Si": {"r2SCAN": 0.38, "HSE06": 0.13}}, "barriers_eV": {"r2SCAN": {"clean": {"for electrons": 0.49, "for holes": 0.28}, "doped": {"for electrons": 0.44, "for holes": 0.33}}, "HSE06": {"clean": {"for electrons": 0.68, "for holes": 0.47}, "doped": {"for electrons": 0.64, "for holes": 0.51}}}, "at_a_lower_density_in_r2SCAN": {"dopant_density_in_1e14_per_cm2": 0.84, "segregation_energy_eV": {"from the interior of Si": -0.5, "from the interior of CoSi₂": -0.9}, "electron_barrier_shift_eV": -0.04, "neighbours_at_the_interface": "4 Co at 2.47 to 2.50 Å"}, "sites": [{"relaxed_in": "r2SCAN", "place": "the interior of Si", "sort": "in place of Si", "height_over_the_boundary_A": -16.8, "neighbours": "4 Si at 2.56 to 2.57 Å", "replaces_atom": 43, "counts_as_the_interface": false, "energy_eV": {"r2SCAN": 0.64, "HSE06": 0.9}, "raises_the_upper_ends_levels_against_the_lowers_by_eV": {"r2SCAN": 0.58}}, {"relaxed_in": "r2SCAN", "place": "the seventh atomic layer of Si", "sort": "in place of Si", "height_over_the_boundary_A": -8.6, "neighbours": "4 Si at 2.56 Å", "replaces_atom": 60, "counts_as_the_interface": false, "energy_eV": {"r2SCAN": 0.48}, "raises_the_upper_ends_levels_against_the_lowers_by_eV": {"r2SCAN": 0.52}}, {"relaxed_in": "r2SCAN", "place": "the third atomic layer of Si", "sort": "in place of Si", "height_over_the_boundary_A": -3.2, "neighbours": "4 Si at 2.55 to 2.58 Å", "replaces_atom": 86, "counts_as_the_interface": true, "energy_eV": {"r2SCAN": 0.06, "HSE06": 0.16}, "electron_barrier_shift_eV": {"r2SCAN": -0.44, "HSE06": -0.51}}, {"relaxed_in": "r2SCAN", "place": "the third atomic layer of Si", "sort": "in place of Si", "height_over_the_boundary_A": -3.2, "neighbours": "4 Si at 2.55 to 2.57 Å", "replaces_atom": 90, "counts_as_the_interface": true, "energy_eV": {"r2SCAN": 0.15}, "electron_barrier_shift_eV": {"r2SCAN": -0.46}}, {"relaxed_in": "r2SCAN", "place": "the second atomic layer of Si", "sort": "in place of Si", "height_over_the_boundary_A": -1.9, "neighbours": "1 Co at 2.50 Å and 4 Si at 2.54 to 2.62 Å", "replaces_atom": 87, "counts_as_the_interface": true, "energy_eV": {"r2SCAN": 0.23}, "electron_barrier_shift_eV": {"r2SCAN": -0.29}}, {"relaxed_in": "r2SCAN", "place": "the first atomic layer of Si", "sort": "in place of Si", "height_over_the_boundary_A": -0.7, "neighbours": "2 Co at 2.48 Å and 4 Si at 2.58 to 2.74 Å", "replaces_atom": 88, "counts_as_the_interface": true, "energy_eV": {"r2SCAN": 0.4}, "electron_barrier_shift_eV": {"r2SCAN": -0.12}}, {"relaxed_in": "r2SCAN", "place": "the second atomic layer of CoSi₂", "sort": "in place of Si", "height_over_the_boundary_A": 1.4, "neighbours": "4 Co at 2.49 to 2.51 Å", "replaces_atom": 103, "counts_as_the_interface": true, "energy_eV": {"r2SCAN": 0.0, "HSE06": 0.0}, "electron_barrier_shift_eV": {"r2SCAN": -0.05, "HSE06": -0.04}}, {"relaxed_in": "r2SCAN", "place": "the interior of CoSi₂", "sort": "in place of Si", "height_over_the_boundary_A": 9.6, "neighbours": "4 Co at 2.42 Å and 6 Si at 2.72 to 2.81 Å", "replaces_atom": 149, "counts_as_the_interface": false, "energy_eV": {"r2SCAN": 1.03, "HSE06": 1.04}}], "change_in_an_electrons_potential_energy": {"about": "In r²SCAN, with the dopant on that lowest site: the median over the other atoms in slices of 4 Å, against the deep atoms of Si.", "height_over_the_boundary_A": [-30, -26, -22, -18, -14, -10, -6, -2, 2, 6, 10, 14], "eV": [0.0, 0.0, 0.0, 0.0, 0.0, 0.0, 0.0, -0.01, -0.05, 0.04, 0.05, 0.05]}, "structures": {"about": "Cartesian positions in Å, both relaxed in r²SCAN. The doped one has the lowest site at the interface, and began from PET-MAD's relaxed structure. Atoms count from 1.", "cell": [[7.6993, 0.0, 0.0], [0.0, 7.6993, 0.0], [0.0, 0.0, 59.48]], "boundary_z": 38.18, "held_atoms": [1, 2, 9, 10, 17, 18, 25, 26, 33, 34, 35, 36, 37, 38, 39, 40, 146, 147, 148, 154, 155, 156, 162, 163, 164, 170, 171, 172], "clean": ["Si 1.599 5.771 7.873", "Si 1.946 7.696 9.159", "Si 3.868 3.846 10.517", "Si 3.832 5.771 11.877", "Si 5.757 1.921 13.237", "Si 5.760 3.846 14.598", "Si 7.685 7.695 15.959", "Si 7.686 1.921 17.321", "Si 1.598 1.921 7.873", "Si 1.947 3.846 9.159", "Si 3.867 7.696 10.517", "Si 3.832 1.921 11.877", "Si 5.757 5.771 13.238", "Si 5.760 7.696 14.598", "Si 7.686 3.845 15.959", "Si 7.686 5.770 17.320", "Si 5.449 5.771 7.873", "Si 5.796 7.695 9.159", "Si 0.018 3.846 10.518", "Si 7.681 5.771 11.877", "Si 1.907 1.921 13.237", "Si 1.911 3.846 14.598", "Si 3.836 7.695 15.959", "Si 3.837 1.921 17.321", "Si 5.449 1.921 7.873", "Si 5.797 3.846 9.158", "Si 0.018 7.695 10.518", "Si 7.681 1.921 11.877", "Si 1.907 5.771 13.238", "Si 1.911 7.696 14.598", "Si 3.836 3.845 15.959", "Si 3.837 5.770 17.320", "H 0.125 5.770 7.671", "H 2.165 5.771 6.500", "H 2.165 1.922 6.500", "H 0.125 1.922 7.671", "H 3.975 5.770 7.671", "H 6.015 5.771 6.500", "H 3.975 1.921 7.671", "H 6.015 1.921 6.500", "Si 1.912 5.770 18.681", "Si 1.913 7.694 20.043", "Si 3.838 3.846 21.404", "Si 3.840 5.770 22.767", "Si 5.765 1.920 24.123", "Si 5.766 3.842 25.487", "Si 7.691 7.698 26.848", "Si 7.692 1.920 28.217", "Si 1.918 5.770 29.559", "Si 1.920 7.683 30.931", "Si 3.845 3.857 32.292", "Si 1.912 1.920 18.682", "Si 1.913 3.846 20.042", "Si 3.838 7.694 21.404", "Si 3.840 1.920 22.763", "Si 5.765 5.770 24.129", "Si 5.766 7.697 25.487", "Si 7.691 3.841 26.848", "Si 7.692 5.770 28.201", "Si 1.918 1.920 29.581", "Si 1.920 3.857 30.931", "Si 3.845 7.683 32.292", "Si 5.762 5.770 18.681", "Si 5.763 7.694 20.043", "Si 7.688 3.846 21.404", "Si 7.689 5.770 22.767", "Si 1.915 1.920 24.123", "Si 1.916 3.842 25.487", "Si 3.841 7.699 26.848", "Si 3.843 1.920 28.217", "Si 5.768 5.770 29.559", "Si 5.769 7.682 30.931", "Si 7.694 3.857 32.292", "Si 5.762 1.921 18.682", "Si 5.763 3.846 20.043", "Si 7.688 7.694 21.404", "Si 7.689 1.920 22.763", "Si 1.915 5.770 24.128", "Si 1.916 7.697 25.487", "Si 3.842 3.841 26.848", "Si 3.843 5.770 28.201", "Si 5.768 1.920 29.581", "Si 5.769 3.857 30.931", "Si 7.694 7.683 32.292", "Si 3.846 5.770 33.680", "Si 5.771 1.920 34.978", "Si 5.773 3.821 36.381", "Si 7.698 0.709 37.637", "Si 3.846 1.920 33.625", "Si 5.771 5.770 35.058", "Si 5.773 0.019 36.381", "Si 7.698 3.131 37.637", "Si 7.696 5.770 33.680", "Si 1.921 1.920 34.978", "Si 1.923 3.821 36.381", "Si 3.848 0.709 37.637", "Si 7.696 1.920 33.625", "Si 1.921 5.770 35.058", "Si 1.923 0.019 36.381", "Si 3.848 3.131 37.637", "Co 5.773 3.785 38.724", "Si 7.698 3.821 40.020", "Si 5.776 5.769 39.961", "Co 3.849 1.920 41.366", "Si 5.774 1.919 42.620", "Si 3.850 3.871 42.597", "Co 1.926 7.679 43.889", "Co 5.773 0.054 38.724", "Si 7.698 0.018 40.020", "Si 5.774 1.920 40.096", "Co 3.851 5.769 41.255", "Si 5.775 5.769 42.556", "Si 3.850 7.667 42.597", "Co 1.926 3.858 43.888", "Co 1.924 3.786 38.724", "Si 3.849 3.821 40.020", "Si 1.926 5.769 39.961", "Co 7.699 1.919 41.366", "Si 1.925 1.919 42.620", "Si 7.700 3.871 42.597", "Co 5.775 7.679 43.889", "Co 1.924 0.054 38.724", "Si 3.849 0.018 40.020", "Si 1.925 1.920 40.096", "Co 7.700 5.769 41.256", "Si 1.926 5.769 42.556", "Si 7.700 7.667 42.597", "Co 5.775 3.858 43.888", "Si 3.850 -0.003 45.192", "Si 1.925 1.919 45.200", "Co 7.700 5.769 46.493", "Si 3.850 3.841 45.192", "Si 1.925 5.769 45.202", "Co 7.700 1.919 46.500", "Si 7.700 -0.003 45.192", "Si 5.775 1.919 45.200", "Co 3.850 5.769 46.493", "Si 7.700 3.841 45.192", "Si 5.775 5.769 45.202", "Co 3.850 1.919 46.500", "Si 1.925 5.768 47.794", "Si 7.699 7.688 47.800", "Co 5.775 3.844 49.102", "Si 7.699 3.842 50.396", "Si 5.774 5.768 50.394", "Co 3.849 1.918 51.686", "Si 5.774 1.919 52.980", "Si 3.849 3.843 52.980", "Si 1.925 1.919 47.794", "Si 7.699 3.849 47.800", "Co 5.775 7.693 49.102", "Si 7.699 7.694 50.396", "Si 5.774 1.919 50.393", "Co 3.849 5.768 51.686", "Si 5.774 5.768 52.980", "Si 3.849 7.693 52.980", "Si 5.775 5.768 47.794", "Si 3.850 7.688 47.800", "Co 1.925 3.844 49.102", "Si 3.850 3.842 50.396", "Si 1.924 5.768 50.394", "Co 0.000 1.918 51.686", "Si 1.924 1.919 52.980", "Si 0.000 3.843 52.980", "Si 5.775 1.919 47.795", "Si 3.850 3.849 47.800", "Co 1.925 7.693 49.102", "Si 3.850 7.694 50.396", "Si 1.924 1.919 50.393", "Co 0.000 5.768 51.686", "Si 1.924 5.768 52.980", "Si 0.000 7.693 52.980"], "doped": ["Si 1.599 5.771 7.750", "Si 1.946 7.696 9.036", "Si 3.868 3.845 10.397", "Si 3.832 5.770 11.759", "Si 5.757 1.919 13.121", "Si 5.760 3.844 14.484", "Si 7.685 7.694 15.848", "Si 7.686 1.919 17.211", "Si 1.598 1.921 7.751", "Si 1.947 3.846 9.036", "Si 3.867 7.695 10.397", "Si 3.832 1.920 11.759", "Si 5.757 5.769 13.122", "Si 5.760 7.694 14.485", "Si 7.685 3.844 15.847", "Si 7.686 5.769 17.210", "Si 5.449 5.771 7.750", "Si 5.796 7.695 9.036", "Si 0.018 3.845 10.398", "Si 7.681 5.770 11.759", "Si 1.907 1.920 13.121", "Si 1.911 3.844 14.485", "Si 3.836 7.694 15.848", "Si 3.836 1.919 17.211", "Si 5.449 1.921 7.750", "Si 5.797 3.846 9.036", "Si 0.017 7.695 10.398", "Si 7.681 1.920 11.759", "Si 1.907 5.769 13.122", "Si 1.911 7.694 14.484", "Si 3.836 3.843 15.848", "Si 3.836 5.768 17.210", "H 0.125 5.770 7.548", "H 2.165 5.771 6.377", "H 2.165 1.922 6.378", "H 0.125 1.922 7.548", "H 3.975 5.770 7.548", "H 6.015 5.771 6.377", "H 3.975 1.921 7.548", "H 6.015 1.921 6.377", "Si 1.912 5.768 18.573", "Si 1.912 7.692 19.937", "Si 3.837 3.845 21.300", "Si 3.838 5.768 22.666", "Si 5.763 1.919 24.023", "Si 5.763 3.839 25.390", "Si 7.688 7.698 26.753", "Si 7.691 1.918 28.126", "Si 1.915 5.767 29.460", "Si 1.915 7.672 30.841", "Si 3.839 3.859 32.204", "Si 1.912 1.919 18.575", "Si 1.912 3.844 19.937", "Si 3.837 7.692 21.300", "Si 3.837 1.919 22.661", "Si 5.763 5.768 24.031", "Si 5.763 7.697 25.389", "Si 7.689 3.838 26.753", "Si 7.687 5.768 28.105", "Si 1.915 1.918 29.497", "Si 1.915 3.862 30.841", "Si 3.840 7.674 32.203", "Si 5.761 5.768 18.573", "Si 5.762 7.692 19.937", "Si 7.687 3.844 21.300", "Si 7.687 5.768 22.666", "Si 1.913 1.919 24.024", "Si 1.913 3.841 25.389", "Si 3.839 7.698 26.753", "Si 3.837 1.919 28.125", "Si 5.764 5.768 29.467", "Si 5.765 7.682 30.841", "Si 7.690 3.860 32.203", "Si 5.761 1.919 18.574", "Si 5.762 3.844 19.937", "Si 7.687 7.692 21.300", "Si 7.688 1.919 22.661", "Si 1.913 5.769 24.029", "Si 1.913 7.696 25.390", "Si 3.838 3.839 26.752", "Si 3.841 5.768 28.105", "Si 5.764 1.918 29.489", "Si 5.764 3.854 30.841", "Si 7.690 7.675 32.203", "Si 3.855 5.767 33.605", "Si 5.765 1.918 34.855", "Si 5.767 3.783 36.289", "Si 7.720 0.727 37.540", "Si 3.829 1.917 33.528", "Si 5.766 5.767 35.015", "Si 5.766 0.052 36.288", "Si 7.722 3.109 37.540", "Si 7.676 5.767 33.605", "Si 1.915 1.917 34.905", "Si 1.919 3.842 36.299", "Si 3.811 0.727 37.541", "Si 7.701 1.918 33.528", "Si 1.916 5.767 34.954", "Si 1.917 -0.007 36.299", "Si 3.814 3.109 37.542", "Co 5.768 3.468 38.612", "Si 7.736 3.728 39.987", "Sb 5.769 5.767 39.574", "Co 3.832 1.916 41.417", "Si 5.768 1.917 42.662", "Si 3.842 3.902 42.578", "Co 1.921 7.658 43.878", "Co 5.765 0.366 38.611", "Si 7.735 0.108 39.986", "Si 5.768 1.917 40.218", "Co 3.823 5.765 41.165", "Si 5.771 5.767 42.529", "Si 3.842 7.630 42.578", "Co 1.921 3.875 43.878", "Co 1.918 3.726 38.666", "Si 3.800 3.728 39.987", "Si 1.925 5.768 39.836", "Co 7.703 1.918 41.417", "Si 1.918 1.917 42.648", "Si 7.700 3.904 42.576", "Co 5.772 7.656 43.875", "Co 1.916 0.111 38.666", "Si 3.798 0.104 39.987", "Si 1.918 1.918 40.128", "Co 7.720 5.767 41.159", "Si 1.921 5.766 42.500", "Si 7.700 7.630 42.576", "Co 5.771 3.878 43.875", "Si 3.846 -0.014 45.182", "Si 1.922 1.917 45.188", "Co 7.698 5.767 46.497", "Si 3.846 3.849 45.182", "Si 1.922 5.767 45.199", "Co 7.695 1.917 46.482", "Si 7.696 -0.014 45.183", "Si 5.772 1.917 45.192", "Co 3.845 5.767 46.497", "Si 7.696 3.849 45.183", "Si 5.771 5.767 45.201", "Co 3.848 1.917 46.482", "Si 1.922 5.767 47.794", "Si 7.698 7.691 47.794", "Co 5.773 3.840 49.096", "Si 7.697 3.842 50.394", "Si 5.774 5.767 50.392", "Co 3.849 1.918 51.686", "Si 5.774 1.919 52.980", "Si 3.850 3.843 52.980", "Si 1.922 1.918 47.786", "Si 7.698 3.843 47.794", "Co 5.773 7.695 49.096", "Si 7.697 7.694 50.394", "Si 5.774 1.918 50.393", "Co 3.849 5.768 51.686", "Si 5.774 5.768 52.980", "Si 3.850 7.693 52.980", "Si 5.772 5.767 47.794", "Si 3.847 7.691 47.794", "Co 1.923 3.840 49.099", "Si 3.849 3.842 50.394", "Si 1.924 5.767 50.392", "Co 0.000 1.918 51.686", "Si 1.924 1.919 52.980", "Si 0.000 3.843 52.980", "Si 5.772 1.918 47.788", "Si 3.847 3.843 47.794", "Co 1.923 7.695 49.099", "Si 3.849 7.694 50.394", "Si 1.924 1.918 50.393", "Co 0.000 5.768 51.686", "Si 1.924 5.768 52.980", "Si 0.000 7.693 52.980"]}, "notes_on_the_results": {"warnings": ["In r²SCAN a site in the third atomic layer of Si is only 0.06 eV over the interface's lowest and gives a shift of −0.44 eV, so the shift hangs on which is taken.", "On some of the other sites r²SCAN's Fermi level reaches a band edge, which limits their shifts.", "In r²SCAN a site about halfway to the interior of Si differs from the like site there by −0.16 eV, so that reference depends on its depth or its neighbours."]}, "run_times": ["r²SCAN relaxation in our DFT code, 22 runs (172 to 344 atoms): 213 to 780 s each on 16 vCPUs (AMD EPYC).", "search of the dopant's sites with the learned potential PET-MAD (172 atoms): 618 s on 16 vCPUs (Intel Xeon).", "r²SCAN single point in our DFT code, 24 runs (2 to 344 atoms): 3 to 770 s each on 16 vCPUs (AMD EPYC).", "run in our DFT code that needed a larger machine (172 atoms): 532 s on 16 vCPUs (AMD EPYC).", "r²SCAN single point in our DFT code, 4 runs (172 to 344 atoms): 257 to 418 s each on 32 vCPUs (AMD EPYC).", "run in our DFT code that needed a larger machine (172 atoms): 458 s on 32 vCPUs (AMD EPYC).", "HSE06 single point in our DFT code, 5 runs (172 atoms): 622 to 919 s each on 60 vCPUs (AMD EPYC, Intel Xeon).", "HSE06 single point in our DFT code, 5 runs (172 atoms): 307 to 349 s each on 32 vCPUs (AMD EPYC).", "r²SCAN band edges of a bulk crystal in our DFT code, 2 runs (2 atoms): 5 s each on 16 vCPUs (AMD EPYC).", "HSE06 band edges of a bulk crystal in our DFT code (2 atoms): 7 s on 16 vCPUs (AMD EPYC)."]}